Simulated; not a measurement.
{"formula": "SrNi2Rh", "space_group": "R3m", "property": "plasma frequency and Fermi velocity", "method": {"name": "r²SCAN", "program": "The DFT code and BoltzTraP2 26.3.1", "known_error": "In our tests on 28 metals, its plasma frequencies missed the measured ones by 13% in the median and were mostly too high, most of all in the magnets Fe and FeSn, at 1.7 and 2.6 times the measured."}, "notes": ["BoltzTraP2 interpolated the bands from 5975 irreducible k-points. The sums over the Fermi surface are at 300 K, without spin–orbit coupling. The plasma frequency is Drude's, unscreened. All electrons are taken to have one mean free path λ, which isn't calculated. Correlations that make electrons heavier are left out.", "These are the figures of the magnetic order that is given, and can change much with that order.", "The remaining notes are on the crystal's structure and ground state.", "r²SCAN can give a metal moments that are too large, or that the real one lacks, and can choose the wrong order."], "caution": "The crystal's structure or ground state is in some doubt; see the notes after the results.", "values": {"plasma_frequency_eV": 3.68, "rms_fermi_velocity_1e5_m_per_s": 3.4, "resistivity_times_mean_free_path_1e-16_ohm_m2": 16.2, "lowest_plasma_frequency_eV": 2.04, "highest_plasma_frequency_eV": 4.27, "resistivity_times_mean_free_path_along_best_axis_1e-16_ohm_m2": 11.6, "resistivity_times_mean_free_path_along_worst_axis_1e-16_ohm_m2": 83.7, "spin_polarisation_of_current_percent": 72}, "structure": {"cell": {"a": 4.174, "c": 15.69}, "sites": [["Sr", "3a", 0, 0, 0], ["Ni", "3a", 0, 0, 0.1817], ["Ni", "3a", 0, 0, 0.501], ["Rh", "3a", 0, 0, 0.8156]], "relaxed_in": "r²SCAN", "starting_structure": "a calculated one from the Alexandria database"}, "ground_state": {"method": "r²SCAN", "program": "dft", "energy_above_hull_meV_per_atom": 64, "magnetic_order": "ferromagnetic", "kind_of_order_is_decided_in_this_method": false}, "notes_on_the_results": {"notes": ["The plasma frequency is 4.27 eV in the ab plane and 2.04 along c, with a root mean square of 3.68.", "The resistivity times λ is 11.6 × 10⁻¹⁶ Ω m² in the ab plane and 83.7 along c, with a harmonic mean of 16.2.", "The mean plasma frequency is 3.41 eV for the majority spin and 1.39 eV for the minority spin, which add in squares. In these sums the two spins have 0.31 and 0.57 states per eV and atom, with root-mean-square velocities of 5.28 and 1.60 × 10⁵ m/s. With one relaxation time, the current's spin polarisation is 72%, in favour of the majority spin.", "The remaining notes are on the crystal's structure and ground state.", "Another structure of this formula, one from Alexandria in space group R-3m, lies 16 meV per atom below the crystal.", "The magnetic order is undecided, since the lowest states are too close to rank with confidence."]}, "run_times": {"this_property": ["r²SCAN single point with band energies, 15 runs (4 atoms, 3,456 k-points, spin-polarised): from 14 s (bands at 264 k-points) to 40 s (bands at 995 k-points) on 16 vCPUs, summing to 6.5 min.", "BoltzTraP2, band interpolation and Boltzmann transport, 4 runs (4 atoms, 9 bands): from 18 s (264 irreducible k-points) to 32 s (1,887 irreducible k-points) on 4 vCPUs (Intel Xeon), summing to 93 s.", "BoltzTraP2, band interpolation and Boltzmann transport (4 atoms, 9 bands, 5,975 irreducible k-points): 2.2 min on 32 vCPUs (Intel Xeon).", "Together these used 3.0 vCPU-hours."]}}